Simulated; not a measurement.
{"formula": "AmCm3V4O16", "space_group": "C222", "property": "refractive index and optical absorption", "method": {"name": "r²SCAN by independent particles, moved to HSE06's gap, without excitons, local fields, phonons or spin–orbit coupling", "program": "dft", "known_error": "We have no test on magnets, and in our tests on 54 other crystals with direct gaps over 1.2 eV, it missed the refractive index measured below the gap by 3% on average."}, "notes": ["Spin–orbit coupling, which is left out, splits a partly filled f shell, and may change the gap and this spectrum markedly.", "The onsets share the error of HSE06's gap. We have no test on such magnets, and in our tests on four magnetic dioxides of actinides HSE06 missed the measured gap by 0.3 eV on average.", "Coordinates of k are in the reciprocal axes of the conventional cell.", "The remaining notes are on the crystal's structure and ground state.", "Nearly all the compounds of Am and Cm from which the hull is built are copies of like elements' compounds, so a missing competing phase is likelier than usual.", "A partly filled 5f shell has several states in r²SCAN, and a calculation can end in one that is up to 0.1 eV per atom above the lowest, with another gap and another ranking of the magnetic orders. In our tests against measurement, r²SCAN bound trivalent americium too weakly, by about 0.8 eV for each Am atom, and tetravalent by 0.4. So it can make americium divalent where it really isn't.", "The ground state's moments on americium are the spins alone, without the orbital moments that spin–orbit coupling brings. In trivalent americium, the usual kind, the orbital moment cancels the spin, so americium may really have no moment.", "r²SCAN puts the filled 5f levels of americium too high and the empty ones too low, so the real gap may be much wider than r²SCAN's, as it was by 1.5 to 2 eV in our tests of three dioxides.", "With spin–orbit coupling a gap in r²SCAN is usually too narrow, so it needn't be nearer the real one than the gap without.", "r²SCAN can choose the wrong magnetic order, or give one to a crystal that really has none."], "caution": "Some of these results are doubtful; see the notes after them.", "structure": {"cell": {"a": 6.415, "b": 10.354, "c": 10.305}, "sites": [["Am", "2a", 0, 0, 0], ["Cm", "2c", 0.5, 0, 0.5], ["Cm", "4k", 0.25, 0.25, 0.2502], ["V", "2b", 0, 0.5, 0], ["V", "2d", 0, 0, 0.5], ["V", "4k", 0.25, 0.25, 0.7503], ["O", "8l", 0.0795, 0.1605, 0.8412], ["O", "8l", 0.0815, 0.3407, 0.6595], ["O", "8l", 0.1691, 0.4104, 0.0915], ["O", "8l", 0.1692, 0.0904, 0.4093]], "relaxed_in": "r²SCAN", "starting_structure": "a guess, made by putting other elements into another crystal's structure, with its cell estimated from like compounds, by learned potentials and a fit to DFT's volumes"}, "values": {"refractive_index_at_long_wavelengths": 2.02, "electronic_permittivity": 4.08, "refractive_index_at_589_nm": 2.06, "refractive_index_at_589_nm_by_polarisation": {"along a": 2.16, "along b": 2.02, "along c": 2.01}, "birefringence_at_long_wavelengths": 0.136, "birefringence_at_589_nm": 0.145, "abbe_number": 32, "onset_of_direct_absorption_at_1_per_μm_eV": 3.14, "onset_above_band_gap_eV": 0.04, "onset_of_direct_absorption_at_10_per_μm_eV": 5.22, "direct_absorption_at_589_nm_per_μm": 0, "efficiency_of_an_ideal_solar_cell_0.5_μm_thick_by_direct_absorption_percent": 1.0}, "ground_state": {"method": "r²SCAN", "program": "dft", "energy_above_hull_meV_per_atom": 0, "magnetic_order": "ferrimagnetic"}, "notes_on_the_results": {"notes": ["Every transition is moved up by 2.40 eV, which makes the least direct gap 3.13 eV, as in HSE06. The band gap in HSE06 is 3.10 eV, and without phonons nothing is absorbed between the two. The calculated cell is nearly 2 copies of a smaller one, whose bands it folds together, so the least direct gap here may be an indirect gap of that smaller cell.", "The transition across r²SCAN's least direct gap, at the zone-boundary point k = (0, 1, 0.5) in this cell's folded zone, is forbidden or nearly so: its Kane energy 2|p|²/m is under 0.01 eV. The first transition at that point whose mean Kane energy is 1 eV or more lies 3.02 eV higher.", "Some polarisation reaches 1 per μm at 3.13 eV, and each has done so by 4.03 eV. But they don't all reach it at once until 4.36 eV. By axis, it is first reached at 3.13 eV along a, 3.21 eV along b and 4.02 eV along c.", "Up to 10 eV, the mean ε₂, smoothed by 0.1 eV, has 5 peaks, of which the lowest in energy and the most prominent are 0.52 at 4.7 eV, 3.6 at 6.1 eV, 4.7 at 7.0 eV and 5.1 at 7.7 eV.", "Sunlight (AM1.5G) offers 1.4 mA/cm² above the band gap of 3.10 eV, of which a film 500 nm thick on a mirror, with no reflection at its front, absorbs 0.4. With only the radiative loss of a perfect absorber with that gap, a film's efficiency would be 1.0%. That is as uncertain as the absorption near the edge.", "The shift exceeds the gap that it corrects, so the strength of the absorption near the edge is uncertain. Where that absorption is strong, the index is uncertain too, even at long wavelengths. In a magnet one shift for all transitions is crude, and those within an ion's own shell, which colour many such crystals, are missing. With Am and Cm, spin–orbit coupling could lower the edge by anything from almost nothing to about 1.2 eV, and no value from this spectrum is corrected for that. If p, d or f levels of Am and Cm form a band edge, spin–orbit coupling mixes them, which can brighten a weak or forbidden transition, though not one that parity forbids, and can shrink the spread between polarisations. r²SCAN misplaces the f levels of Am and Cm, so the transitions from or to them are unreliable."]}, "run_times": {"this_property": ["HSE06 single point with band energies, 2 runs (24 atoms, 24 k-points, bands at 2 k-points, spin-polarised): 4.5 to 6.7 min each on 16 vCPUs (Intel Xeon).", "PBEsol+U single point, 2 runs (24 atoms, 12 k-points, spin-polarised): 41 to 59 s each on 4 vCPUs (Intel Xeon).", "PBEsol+U search for the lowest filling of the orbitals (24 atoms, 12 k-points, spin-polarised, light settings): 3.5 min on 4 vCPUs (Intel Xeon).", "r²SCAN single point with independent-particle optics, 2 runs (24 atoms, 108 k-points, spin-polarised): 2.1 min (1 k-point for the optics, 100 empty bands) and 20 min (141 empty bands, k·p interpolation between the k-points) on 16 vCPUs (Intel Xeon).", "Together these used 9.2 vCPU-hours."]}}